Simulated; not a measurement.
{"material": "amorphous SiO₂/largely crystalline HfO₂ with an oxide layer of 75% Ti and 25% Dy", "family": "dipole layers between amorphous silica and largely crystalline hafnia", "design": {"dopant": "Dy", "codopant": "Ti", "share": 75}, "added_cations_1e14_per_cm2": {"Dy": 1.81, "Ti": 5.44}, "method": "Learned potentials made this structure. NEP89 quenched the two films, and PET-MAD relaxed them, and then, with every mass set to 25 u, melted the middle of the stack at 5000 K, held it at 3200 K for 4.5 ps, cooled it to 1400 K in 9 ps and then to 100 K, and relaxed it. r²SCAN in our DFT code at 500 eV (PAW, Γ point, dipole correction) then relaxed it for up to 12 steps, towards 0.12 eV/Å. Atoms tagged 0 stayed where the potentials put them, and those tagged 2 moved as one body. The undoped stacks' and crystalline oxides' values were calculated beforehand in our DFT code, with the same PAW files. A threshold shift is the vacuum step of a blank, which is the same stack with a layer of HfO₂, less this stack's. The learned potential is poor for open 4f shells, so it melted Y in place of Dy, and only the DFT relaxation tells the two apart. There Dy is trivalent, with its 4f electrons held in the core, so their levels are left out of the gap.", "check_against_measurements": "This method missed its check: for six elements, differences between mean shifts were 0.32 V off, where 0.25 was allowed and predicting no change gives 0.44. That supports a large change's direction, and not its size. The other quantities are unchecked. Measured with Dy alone, in other stacks: about −0.25 V from a 1 nm cap, of which an unknown share reached the interface (Van Elshocht et al., Journal of Vacuum Science and Technology B 27, 209, 2009). Measured with Ti alone, in other stacks: about +0.25 V for 1 nm of its oxide (Maeng et al., Applied Physics Letters 96, 082905, 2010).", "limits": "There is no silicon channel, gate metal or fixed charge, and the layer was put at the interface by hand. The potentials have no explicit long-range electrostatics. PET-MAD's energies favour large dipoles more than r²SCAN's do, so it probably exaggerates differences between layers. The slab's free faces can set its gap. The melt's height is fixed by an assumed volume for each oxide, which the added thickness mostly repeats.", "note": "This is one small glass. Its step scatters from glass to glass by 0.6 to 1.2 V, depending on the layer, so only the mean of many is a prediction. A state's shares are as our DFT code divides it among the atoms, and another division would give other shares.", "caution": "Some of these results are doubtful; see the notes after them.", "zero_of_the_shifts": "The blank only adds HfO₂ to HfO₂, which should shift nothing, yet its vacuum step lies 0.26 ± 0.05 V from that of the stack with no layer, for an unknown cause. So the zero of these shifts is unsure by about that much, and those from the blank were mostly more negative than the measured ones. This layer's mean shift is negative from the blank and positive from the stack with no layer, so the calculation doesn't show which way it moves a threshold.", "threshold_shift_of_all_cells_V": {"mean": -0.011, "standard_error": 0.064, "cells": 127, "mean_from_the_stack_with_no_layer": 0.257}, "r2SCAN": {"vacuum_step_hafnia_less_silica_eV": -1.578, "slab_gap_eV": 3.369, "highest_filled_state_shares": {"Si": 0.01, "O": 0.95, "Hf": 0.02, "Ti": 0.02, "Dy": 0.0}, "lowest_empty_state_shares": {"Si": 0.0, "O": 0.26, "Hf": 0.12, "Ti": 0.62, "Dy": 0.0}, "threshold_shift_V": -0.263, "largest_force_left_eV_per_angstrom": 0.107, "dopants": {"Dy": {"effective_coordination_number": 4.8, "oxygen_bond_angstrom": 2.266, "share_of_its_oxygens_on_Si": 0.5, "share_of_its_oxygens_on_Hf": 0.6}, "Ti": {"effective_coordination_number": 4.54, "oxygen_bond_angstrom": 1.892, "share_of_its_oxygens_on_Si": 0.26, "share_of_its_oxygens_on_Hf": 0.57}}, "Si_O_Si_bridges": 42, "oxygens_on_one_Si": 13, "O_O_bonds": 0}, "structure_from_the_learned_potentials": {"cell_angstrom": [10.5, 10.5, 29.0], "elements": "Si O O O O Si Si O O O Si O Si O O Si Si O Si Si O O O O O O O Si O O Si O O O O O O O Si O Si Si O O Si O Si O O O O Si O O O O Si O O O Si O O Si O O Si O O Si Si Si O O O O Hf O O Hf Hf O O O O O Hf O O O O O Hf O O O Hf O O O O O O Hf O O Hf Hf Hf O O O O O Hf O O Hf Hf Hf O O Hf O O Hf O O O O Hf Hf O O Hf O Hf O Hf Hf O Hf Hf O Ti Ti O O O Ti O O O Ti O O O O O O Ti Ti O Dy O Dy O", "tags": "11111010010010001101010101001101001111001001101010010010000111100101101111211121121112111212112221221111212212122111111222222121212211222212222211111111111111111111111", "positions_angstrom": [[8.646, 3.404, 12.461], [6.923, 9.126, 12.111], [6.611, 0.901, 15.119], [9.872, 9.457, 11.71], [7.743, 4.763, 15.829], [1.683, 9.349, 5.915], [9.18, 6.824, 9.612], [3.358, 4.165, 8.511], [4.925, 0.256, 5.673], [8.349, 7.922, 10.426], [9.61, 0.079, 6.1], [5.833, 0.377, 8.14], [3.654, 2.787, 11.489], [0.012, 7.313, 8.792], [5.95, 8.423, 5.343], [5.747, 9.278, 8.41], [9.046, 2.378, 9.816], [2.412, 3.191, 12.419], [7.364, 8.308, 6.188], [8.151, 0.988, 14.531], [2.105, 6.207, 7.759], [10.189, 3.973, 15.798], [8.967, 1.576, 5.922], [8.073, 2.913, 11.014], [4.511, 8.769, 7.464], [5.46, 8.964, 9.925], [7.072, 8.589, 7.771], [4.584, 9.181, 5.87], [9.945, 1.211, 10.53], [4.196, 1.397, 12.218], [1.116, 0.447, 8.22], [4.61, 4.147, 11.347], [8.209, 4.13, 6.612], [3.106, 8.949, 5.192], [10.202, 6.85, 15.32], [10.306, 3.8, 12.182], [8.58, 2.147, 13.479], [5.859, 5.989, 14.074], [8.014, 2.541, 6.844], [8.266, 6.064, 8.512], [8.492, 8.565, 11.94], [0.682, 6.831, 7.387], [0.907, 7.991, 6.309], [1.747, 0.141, 12.046], [5.533, 8.547, 11.467], [1.533, 2.036, 8.205], [0.433, 10.486, 11.039], [8.243, 2.182, 8.416], [1.575, 5.01, 10.214], [2.145, 10.183, 7.227], [6.48, 2.259, 6.436], [3.298, 0.093, 12.611], [10.131, 0.107, 7.657], [10.202, 5.732, 6.731], [3.413, 5.9, 12.863], [7.892, 6.78, 6.018], [8.597, 5.654, 6.962], [3.987, 2.076, 7.245], [8.492, 9.428, 5.78], [9.677, 5.832, 10.783], [0.126, 4.544, 10.694], [3.684, 6.294, 10.049], [10.096, 3.575, 9.52], [5.31, 1.259, 6.877], [0.48, 10.253, 5.221], [3.398, 2.158, 9.984], [3.064, 2.584, 8.443], [1.207, 10.17, 9.642], [5.475, 6.93, 11.624], [2.675, 5.5, 9.078], [4.298, 5.774, 11.504], [9.078, 4.74, 16.939], [8.023, 4.724, 13.043], [6.297, 2.724, 17.503], [1.967, 9.332, 21.994], [8.03, 5.771, 17.908], [7.346, 7.848, 17.459], [2.132, 5.946, 18.265], [8.966, 9.332, 21.993], [10.298, 9.338, 18.416], [1.963, 4.198, 19.393], [3.718, 9.006, 23.807], [4.686, 4.612, 15.876], [5.679, 6.548, 17.48], [9.063, 9.059, 16.743], [1.963, 1.359, 21.793], [0.108, 2.246, 16.79], [0.375, 5.343, 20.211], [3.504, 5.452, 20.253], [5.466, 4.08, 21.993], [9.177, 3.388, 18.001], [8.967, 4.084, 21.996], [5.354, 6.402, 19.582], [3.445, 0.004, 19.996], [3.716, 1.313, 23.747], [0.216, 6.565, 23.757], [3.718, 10.445, 22.276], [1.011, 0.435, 17.653], [7.217, 6.564, 23.752], [1.968, 4.084, 21.991], [7.332, 2.824, 20.244], [3.685, 7.903, 19.47], [0.249, 0.111, 20.119], [4.667, 9.566, 18.63], [0.219, 3.754, 23.806], [6.15, 8.278, 19.207], [5.466, 7.859, 23.383], [0.216, 10.447, 22.277], [7.146, 0.958, 17.214], [7.215, 3.754, 23.808], [0.524, 2.756, 20.083], [0.216, 9.007, 23.806], [8.964, 1.36, 21.796], [3.399, 2.732, 19.843], [5.502, 2.617, 19.576], [5.841, 0.716, 18.935], [1.241, 8.386, 17.066], [9.112, 2.163, 19.824], [9.14, 6.319, 19.603], [8.966, 7.86, 23.383], [8.968, 6.611, 21.799], [3.718, 6.564, 23.755], [5.466, 2.608, 23.382], [5.464, 1.359, 21.796], [0.216, 1.314, 23.749], [1.908, 1.253, 19.555], [7.215, 9.005, 23.807], [1.294, 1.73, 15.268], [5.464, 6.607, 21.799], [0.52, 9.356, 14.721], [8.967, 2.608, 23.382], [1.966, 7.861, 23.386], [10.284, 5.733, 17.615], [7.252, 5.738, 20.256], [0.217, 5.199, 22.284], [5.468, 9.33, 21.99], [3.718, 5.197, 22.281], [7.217, 1.313, 23.753], [1.893, 10.208, 15.814], [7.217, 5.196, 22.281], [1.965, 6.611, 21.802], [1.967, 2.609, 23.378], [7.218, 10.447, 22.279], [3.716, 3.755, 23.806], [1.064, 6.58, 16.504], [3.976, 6.01, 14.672], [0.585, 7.922, 19.657], [3.996, 7.67, 15.176], [7.451, 7.621, 15.428], [9.401, 8.534, 14.915], [8.713, 7.533, 13.181], [4.285, 9.286, 12.259], [8.871, 1.357, 15.978], [7.55, 6.054, 14.277], [2.147, 5.515, 15.31], [3.263, 10.434, 14.245], [3.696, 9.952, 16.867], [5.329, 4.491, 18.802], [8.696, 8.144, 19.027], [6.262, 9.583, 17.018], [2.142, 7.022, 19.795], [6.005, 4.691, 17.002], [8.745, 0.687, 18.53], [1.309, 3.761, 14.112], [8.532, 10.025, 14.035], [5.17, 9.469, 15.081], [1.702, 2.896, 17.899]]}, "structure_after_r2SCAN": {"cell_angstrom": [10.5, 10.5, 29.0], "elements": "Si O O O O Si Si O O O Si O Si O O Si Si O Si Si O O O O O O O Si O O Si O O O O O O O Si O Si Si O O Si O Si O O O O Si O O O O Si O O O Si O O Si O O Si O O Si Si Si O O O O Hf O O Hf Hf O O O O O Hf O O O O O Hf O O O Hf O O O O O O Hf O O Hf Hf Hf O O O O O Hf O O Hf Hf Hf O O Hf O O Hf O O O O Hf Hf O O Hf O Hf O Hf Hf O Hf Hf O Ti Ti O O O Ti O O O Ti O O O O O O Ti Ti O Dy O Dy O", "tags": "11111010010010001101010101001101001111001001101010010010000111100101101111211121121112111212112221221111212212122111111222222121212211222212222211111111111111111111111", "positions_angstrom": [[8.665, 3.55, 12.384], [6.943, 9.19, 12.062], [6.66, 1.09, 14.99], [9.897, 9.569, 11.654], [7.813, 4.981, 15.695], [1.683, 9.349, 5.915], [9.163, 6.869, 9.587], [3.358, 4.165, 8.511], [4.925, 0.256, 5.673], [8.368, 8.025, 10.358], [9.61, 0.079, 6.1], [5.833, 0.377, 8.14], [3.74, 2.827, 11.432], [0.012, 7.313, 8.792], [5.95, 8.423, 5.343], [5.747, 9.278, 8.41], [9.079, 2.459, 9.775], [2.482, 3.227, 12.324], [7.364, 8.308, 6.188], [8.196, 1.136, 14.414], [2.105, 6.207, 7.759], [10.238, 4.188, 15.597], [8.967, 1.576, 5.922], [8.101, 3.031, 10.947], [4.511, 8.769, 7.464], [5.423, 9.002, 9.919], [7.072, 8.589, 7.771], [4.584, 9.181, 5.87], [10.021, 1.329, 10.493], [4.32, 1.452, 12.148], [1.116, 0.447, 8.22], [4.698, 4.183, 11.294], [8.209, 4.13, 6.612], [3.106, 8.949, 5.192], [10.274, 7.055, 15.211], [10.331, 3.9, 12.13], [8.611, 2.294, 13.38], [5.91, 6.192, 14.013], [8.014, 2.541, 6.844], [8.266, 6.064, 8.512], [8.522, 8.679, 11.862], [0.682, 6.831, 7.387], [0.907, 7.991, 6.309], [1.814, 0.239, 11.984], [5.553, 8.587, 11.45], [1.533, 2.036, 8.205], [0.477, 10.586, 11.011], [8.243, 2.182, 8.416], [1.582, 5.075, 10.224], [2.145, 10.183, 7.227], [6.48, 2.259, 6.436], [3.363, 0.189, 12.532], [10.131, 0.107, 7.657], [10.202, 5.732, 6.731], [3.462, 5.927, 12.806], [7.892, 6.78, 6.018], [8.597, 5.654, 6.962], [3.987, 2.076, 7.245], [8.492, 9.428, 5.78], [9.662, 5.902, 10.775], [0.118, 4.626, 10.642], [3.715, 6.301, 10.013], [10.101, 3.676, 9.448], [5.31, 1.259, 6.877], [0.48, 10.253, 5.221], [3.448, 2.155, 9.959], [3.064, 2.584, 8.443], [1.219, 10.172, 9.631], [5.516, 6.971, 11.569], [2.675, 5.5, 9.078], [4.355, 5.801, 11.45], [9.178, 4.979, 16.76], [8.022, 4.87, 12.944], [6.379, 2.946, 17.339], [2.064, 9.594, 21.79], [8.176, 6.062, 17.72], [7.432, 8.078, 17.295], [2.252, 6.219, 18.065], [9.062, 9.594, 21.788], [10.362, 9.578, 18.272], [2.043, 4.44, 19.175], [3.814, 9.268, 23.602], [4.697, 4.766, 15.78], [5.779, 6.748, 17.3], [9.133, 9.292, 16.591], [2.06, 1.621, 21.588], [0.166, 2.469, 16.605], [0.48, 5.58, 20.019], [3.577, 5.703, 20.046], [5.563, 4.342, 21.788], [9.243, 3.631, 17.817], [9.064, 4.346, 21.791], [5.448, 6.632, 19.399], [3.541, 0.268, 19.817], [3.813, 1.575, 23.542], [0.312, 6.827, 23.553], [3.815, 10.707, 22.072], [1.059, 0.685, 17.476], [7.313, 6.826, 23.548], [2.064, 4.346, 21.786], [7.406, 3.107, 20.076], [3.762, 8.161, 19.3], [0.37, 0.326, 19.934], [4.757, 9.804, 18.468], [0.316, 4.016, 23.601], [6.222, 8.498, 19.028], [5.563, 8.121, 23.178], [0.312, 10.709, 22.072], [7.205, 1.176, 17.07], [7.312, 4.016, 23.603], [0.614, 2.993, 19.886], [0.312, 9.269, 23.601], [9.061, 1.622, 21.591], [3.481, 2.988, 19.636], [5.579, 2.845, 19.421], [5.939, 0.942, 18.785], [1.33, 8.637, 16.936], [9.18, 2.461, 19.635], [9.263, 6.595, 19.419], [9.062, 8.122, 23.179], [9.064, 6.873, 21.594], [3.814, 6.826, 23.55], [5.562, 2.87, 23.178], [5.561, 1.621, 21.592], [0.313, 1.576, 23.544], [1.994, 1.499, 19.356], [7.311, 9.267, 23.602], [1.359, 1.966, 15.098], [5.561, 6.869, 21.594], [0.595, 9.586, 14.587], [9.063, 2.87, 23.177], [2.062, 8.123, 23.182], [10.429, 5.903, 17.455], [7.353, 6.011, 20.052], [0.313, 5.461, 22.079], [5.564, 9.592, 21.786], [3.814, 5.459, 22.077], [7.314, 1.574, 23.549], [1.964, 10.431, 15.689], [7.314, 5.458, 22.076], [2.062, 6.873, 21.597], [2.063, 2.87, 23.174], [7.314, 10.708, 22.075], [3.813, 4.016, 23.602], [1.184, 6.816, 16.374], [4.036, 6.181, 14.602], [0.616, 8.106, 19.475], [4.028, 7.858, 15.067], [7.525, 7.83, 15.278], [9.5, 8.727, 14.794], [8.792, 7.65, 13.086], [4.325, 9.341, 12.258], [8.942, 1.524, 15.84], [7.611, 6.253, 14.15], [2.206, 5.72, 15.199], [3.336, 10.61, 14.16], [3.779, 10.186, 16.722], [5.43, 4.719, 18.647], [8.756, 8.415, 18.875], [6.326, 9.797, 16.866], [2.232, 7.275, 19.608], [6.075, 4.886, 16.839], [8.817, 0.944, 18.395], [1.404, 3.969, 13.966], [8.564, 10.176, 13.903], [5.237, 9.648, 14.939], [1.774, 3.132, 17.698]]}, "notes_on_the_results": {"known_limit": "Where our DFT code holds a lanthanide's 4f shell in the core, it uses pslibrary's PAW files with an added f projector. That projector was set by agreement with VASP, so a repeat in VASP isn't wholly independent. "}, "run_times": ["melt and quench of 2 cells with the learned potential PET-MAD, 64 runs (167 atoms): 2,048 to 5,146 s each on 4 vCPUs (AMD EPYC, Intel Xeon).", "r²SCAN relaxation in our DFT code, 127 runs (167 atoms): 100 to 1,174 s each on 16 vCPUs (AMD EPYC, Intel Xeon).", "HSE06 single point in our DFT code, 4 runs (167 atoms): 507 to 1,115 s each on 16 vCPUs (AMD EPYC, Intel Xeon)."]}